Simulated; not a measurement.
{"formula": "LiNH2", "space_group": "I-4", "property": "band gap under pressure", "method": {"name": "r²SCAN, from cells of slightly less and more volume with the shape and atoms relaxed, at 0 K", "program": "dft", "known_error": "In our tests of r²SCAN on nine mostly stiff crystals without moments, the gap's dE/d ln V was on average 1.0 eV from the measured one and its dE/dP 7 meV per GPa, though a soft crystal's error per GPa can be many times that."}, "notes": ["The remaining notes are on the crystal's structure and ground state.", "The gap in r²SCAN is typically 20 to 30% too narrow, by our tests."], "caution": "The crystal's structure or ground state is in some doubt; see the notes after the results.", "structure": {"cell": {"a": 4.942, "c": 10.257}, "sites": [["Li", "2a", 0, 0, 0], ["Li", "2c", 0, 0.5, 0.25], ["Li", "4e", 0, 0, 0.2435], ["N", "8g", 0.2309, 0.255, 0.1341], ["H", "8g", 0.0836, 0.3325, 0.6248], ["H", "8g", 0.1099, 0.7292, 0.4412]], "relaxed_in": "r²SCAN", "starting_structure": "a measured one, of the deuterated compound, from the Crystallography Open Database"}, "values": {"gap_slope_with_pressure_meV_per_GPa": 135, "gap_slope_with_log_volume_eV": -3.85, "least_direct_gap_slope_with_log_volume_eV": -4.21, "hydrostatic_bulk_modulus_GPa": 28.5}, "ground_state": {"method": "r²SCAN", "program": "dft", "energy_above_hull_meV_per_atom": 0, "band_gap_eV": 3.88, "magnetic_order": "none"}, "notes_on_the_results": {"notes": ["With 2% less and more volume (steps of 0.02 in ln V), and the shape and atoms relaxed, the pressure changes by +0.60 and −0.54 GPa, which is a bulk modulus of 28.5 GPa. Each 1% of volume changes a by 0.36% and c by 0.28%.", "The r²SCAN gap changes by +79 meV when squeezed and by −75 meV when stretched, so dE/d ln V is −3.85 eV and dE/dP is 135.0 meV per GPa.", "The least direct gap changes by +86 meV when squeezed and by −82 meV when stretched, so its dE/d ln V is −4.21 eV and its dE/dP is 147.7 meV per GPa.", "The remaining notes are on the crystal's structure and ground state.", "Only estimates put some other structures of this formula higher, so one may still be lower. They rest partly on a stored DFT result in the DFT code's r²SCAN+rVV10, shifted by a fit to the scale of the DFT code's r²SCAN, and partly on structures that a learned potential relaxed, and DFT didn't."]}, "run_times": {"this_property": ["r²SCAN relaxation in a fixed cell, 5 runs (16 atoms, 288 k-points): from 7 s (3 steps) to 14 s (6 steps) on 16 vCPUs (AMD EPYC), summing to 46 s.", "r²SCAN single point with band energies, 3 runs (16 atoms, 75 k-points): from 8 s to 12 s (both of those: bands at 34 k-points) on 4 vCPUs, summing to 28 s.", "Together these used 14 vCPU-minutes."]}}